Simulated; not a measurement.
{"formula": "BaCu2SnSe4", "space_group": "Ama2", "property": "Pockels effect", "method": {"name": "r²SCAN perturbation theory for χ⁽²⁾, the Raman tensors and the Born charges, and r²SCAN+rVV10 finite displacements for the vibrations at Γ, in a clamped cell at 0 K and at low optical frequency", "program": "The DFT code, with our own scripts for combining those by Veithen, Gonze and Ghosez's formula", "known_error": "In our tests on three crystals whose gaps in r²SCAN are under 1.5 eV, CdSe's r was 0.9 times the measured one, GaAs's 1.4 times, and CuCl's had the wrong sign."}, "notes": ["r is in Voigt's notation, with x, y and z along a, b and c. Symmetry gives the entries that aren't listed, and all change sign in the inverted crystal.", "Each largest value is over all polarisations of the light and directions of the field. The field's sense, which isn't given, is the one that makes r positive, and its parts' signs follow that.", "A field E changes the refractive index n by −n³rE/2.", "Copper's filled 3d levels lie too high in r²SCAN, which often makes the gap far too narrow, so the electrons' response may be several times too large.", "Where a cation has a lone pair, as Pb, Bi and Sn can, r²SCAN can greatly overstate the polar distortion, as it did in PbTiO₃ and Sn₂P₂S₆.", "The values leave out spin–orbit coupling.", "The remaining notes are on the crystal's structure and ground state.", "r²SCAN+rVV10 puts Cu's and Ag's filled d levels too high, so such a compound's gap is typically 0.6 to 1.1 eV too narrow, and can close."], "structure": {"cell": {"a": 11.031, "b": 11.232, "c": 6.745}, "sites": [["Ba", "4a", 0, 0, 0], ["Cu", "8c", 0.1297, 0.2201, 0.404], ["Sn", "4b", 0.25, 0.3514, 0.9044], ["Se", "4b", 0.25, 0.062, 0.253], ["Se", "4b", 0.25, 0.3901, 0.2763], ["Se", "8c", 0.0693, 0.2443, 0.7461]], "relaxed_in": "r²SCAN+rVV10", "starting_structure": "a measured one from the Crystallography Open Database"}, "values": {"largest_r_pm_per_V": 2.4, "largest_n3r_pm_per_V": 65.9, "largest_n3r_over_the_permittivity_along_the_field_pm_per_V": 5.18, "of_the_largest_r": {"light_polarised": "at θ = 35° from z and φ = 90° from x", "field": "at θ = 30° from z and φ = 90° from x", "electrons_part_pm_per_V": 2.94, "ions_part_pm_per_V": -0.54, "clamped_permittivity_along_the_field": 12.5, "vibrations_that_give_most": [{"frequency_cm-1": 194, "part_pm_per_V": -1.63, "kinetic_energy": "70% on Se and 20% on Cu"}, {"frequency_cm-1": 178, "part_pm_per_V": 1.07, "kinetic_energy": "56% on Se and 37% on Cu"}, {"frequency_cm-1": 94, "part_pm_per_V": -0.71, "kinetic_energy": "40% on Se, 27% on Sn, 23% on Cu and 10% on Ba"}]}, "of_the_largest_n3r": {"light_polarised": "along c", "field": "along c", "refractive_index": 3.08, "r_pm_per_V": 2.25, "electrons_part_pm_per_V": 2.13, "ions_part_pm_per_V": 0.12, "vibrations_that_give_most": [{"frequency_cm-1": 194, "part_pm_per_V": -1.85, "kinetic_energy": "70% on Se and 20% on Cu"}, {"frequency_cm-1": 178, "part_pm_per_V": 1.49, "kinetic_energy": "56% on Se and 37% on Cu"}]}, "of_the_largest_n3r_over_the_permittivity": {"light_polarised": "at θ = 19° from z and φ = 90° from x", "field": "at θ = 24° from z and φ = 90° from x", "refractive_index": 3.041, "r_pm_per_V": 2.33, "electrons_part_pm_per_V": 2.51, "ions_part_pm_per_V": -0.18, "clamped_permittivity_along_the_field": 12.6, "vibrations_that_give_most": [{"frequency_cm-1": 194, "part_pm_per_V": -1.7, "kinetic_energy": "70% on Se and 20% on Cu"}, {"frequency_cm-1": 178, "part_pm_per_V": 1.29, "kinetic_energy": "56% on Se and 37% on Cu"}]}, "r_pm_per_V": {"r33": -2.25, "r51": 1.94, "r23": -1.75, "r42": -1.26, "r13": 0.88}, "electrons_parts_pm_per_V": {"r33": -2.13, "r51": 1.14, "r23": -2.57, "r42": -2.06, "r13": 1.22}, "ions_parts_pm_per_V": {"r33": -0.12, "r51": 0.8, "r23": 0.82, "r42": 0.8, "r13": -0.34}, "refractive_indices_for_light_polarised": {"along a": 2.974, "along b": 2.761, "along c": 3.08}}, "ground_state": {"method": "r²SCAN+rVV10", "program": "dft", "energy_above_hull_meV_per_atom": 4, "magnetic_order": "none"}, "notes_on_the_results": {"notes": ["The electrons' response keeps r²SCAN's own gap, which is about 0.8 eV on its k-mesh, though a mesh can miss the band edges. The cell is clamped, as above its acoustic resonances, so the part that a piezoelectric strain adds is left out."]}, "run_times": {"this_property": ["r²SCAN DFPT Raman tensors and χ⁽²⁾ with their ground state (16 atoms, 32 k-points, 320-point k-mesh for the density and further k-points of its own for the field's response): 16 min on 16 vCPUs (AMD EPYC).", "r²SCAN+rVV10 finite-difference Γ-point phonons with their ground state (16 atoms, 75 k-points): 6.1 min on 16 vCPUs (AMD EPYC).", "r²SCAN DFPT permittivity and Born charges with their ground state (16 atoms, 75 k-points, 144-point k-mesh for the density and further k-points of its own for the field's response): 19 min on 4 vCPUs (Intel Xeon 6975P-C).", "Together these used 7.3 vCPU-hours."]}}